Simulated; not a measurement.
{"title": "Selective deposition: binding and first reactions of Hf(OtBu)₄ [tetrakis(tert-butoxo)hafnium] on amorphous InGaZnO₄ with 6.9 OH per nm²", "notation": "A star marks what is bound to the surface. OtBu is tert-butoxo.", "series": [{"series": "Selective deposition: Hf(OtBu)₄ [tetrakis(tert-butoxo)hafnium] on each surface", "what_changes": "the surface"}, {"series": "Selective deposition: each precursor on amorphous InGaZnO₄ with 6.9 OH per nm²", "what_changes": "the precursor"}], "method": {"slab": "The slab was cut from a glass that the learned potential PET-MAD-S 1.6 quenched from the melt, and that r²SCAN+rVV10 relaxed to zero stress. Its lower part is held, and carries three split water molecules. That potential placed the water, and annealed the slab, and r²SCAN+rVV10 then chose among several forms. The cell holds 2 copies of that patch, and the counts and areas in its description are for one. For this record DFT relaxed all but the 98 held atoms of the slab's 210 (Ga₂₄In₂₄Zn₂₄H₂₈O₁₁₀), in a periodic cell of 15.49 by 15.04 Å at 90° (2.33 nm²) that is 35 Å high.", "dft": "Plane-wave PAW DFT, with a cutoff of 540 eV (around which the plane waves fade out), the Γ point alone, Gaussian smearing of 0.01 eV and a dipole correction. Each gas is one molecule in a box, at the same cutoff. Structures were converged on r²SCAN+rVV10's own forces, to 0.03 eV/Å unless a doubt says otherwise, by our optimiser, in which a learned potential only chooses the next point. Each energy is then a single point with a search for lower electronic states, magnetic ones included. The values in HSE06-D3(BJ), optB88-vdW, rev-vdW-DF2 and ωB97M-V are such single points on r²SCAN+rVV10's structures, and not those methods' own minima or saddles.", "search_for_poses": "Poses of the whole molecule were proposed by the learned potential PET-MAD-S 1.6.0 and another learned potential, from 240 starts and by brief heating. DFT relaxed 7 of the lowest. The bound state is the lowest that stayed whole, of those and of the reactions' own starts, and a lower one may exist.", "search_for_reactions": "The sorts of reaction were chosen by rule, from the molecule's groups and the face's sites. Each was searched with the potential PET-MAD (PET-MAD-S 1.6, learned from r²SCAN without spin), with D3(BJ) added, from many docked starts at a few sites of each kind and from the lowest poses, by climbing from half-made bonds and by driving them. A second search with a learned potential proposed further paths. DFT followed the likeliest paths of the likeliest sorts, going by their tops and by how firmly their products are held. A product is its own path's, and a lower one may lie at another site. A saddle has a negative curvature in DFT, and was followed down on both sides. No barrier was searched for between the gas, the bound state and a path's own start. A lower path, or another reaction altogether, may exist.", "warnings": "The optimiser's points go through the program's interface for dynamics, which can warn of a trajectory's energy whenever the search jumps to an unrelated structure. A real change of electronic state at a given structure shows against its single point, and is then listed as a doubt.", "states": "All of these are r²SCAN+rVV10's, unless a key names another method. An atom's number is its place in the cell, and a bonded neighbour is any atom within about 1.3 times the sum of the covalent radii, which at a saddle can be a mere contact. Energies count from the surface before the step, with any arriving gas far away. An imaginary wavenumber is from DFT's curvature along a direction that the optimiser's model gave, so its size is a lower limit. A slab's gap and edges are those of the whole thin slab at its k-points, surface states and underside included, so they aren't the material's own. Where a molecule has no bound empty level, its LUMO is a state of its box. The dipole is the whole cell's, and is positive where its positive end is on top. Lists of vibrations hold the other atoms still, and so can give a smaller imaginary one. Positions are those of the molecule and the atoms that hold it, with the vacuum along +z."}, "known_errors": ["This method's transition states missed our check against measurements: r²SCAN+rVV10 put 18 of 19, mostly of small molecules on silicon and metals, lower against the gas than experiments do, and was off by 0.38 eV on average (76% of their mean size, or 3.7 decades in a rate at 250 °C), and rev-vdW-DF2 by 0.30 eV (59%). A second check judged r²SCAN+rVV10's mean errors by pass marks that we fixed beforehand. Its measurements are mostly of small molecules, and its desorptions mostly of weakly bound ones, near 200 K. The 55 free-energy barriers to desorption from metals were 22% off, mostly too high, which passes, but is no better than guessing one value for all (rev-vdW-DF2 was 30% off, mostly too low, and misses). Without Au and Ag r²SCAN+rVV10's error is 32%, which would miss. The 31 on bare oxides and graphite were 18% off, which passes (rev-vdW-DF2 was 29% off, and misses). The 20 prefactors of desorption were 1.5 decades off, mostly too high, which only just passes, but is no better than guessing one value for all. The 16 free-energy barriers to a first reaction on metals were 26% off, mostly too low, which misses (rev-vdW-DF2 was 26% off, mostly too low, and misses). The 14 free-energy barriers to a layer's decomposition on metals were 51% off, mostly too high, which misses, and is no better than guessing one value for all (rev-vdW-DF2 was 50% off, and misses). The worst was four times too high, in a perfect layer that left its fragments no free site, and 3 more layers gave no value. The 10 chances that a precursor reacts at a collision were 4.2 decades off, too high in 8, which misses, and is no better than guessing one value for all (rev-vdW-DF2 was 4.0 decades off, too high in 8, and misses). About half of those references are our estimates from the dose that saturates a face, whereas the calculation is for its best site. The 12 chances that H₂ or CH₄ reacts at a collision with a metal were 1.6 decades off, too high in 12, which passes (rev-vdW-DF2 was 1.0 decades off, too high in 10, and passes). The 43 full layers' densities were 27% off, which misses. On metals the outcome was right for 42 of 43 molecules that react on heating, and 18 of 27 that leave whole, which misses. Another 5 of its slowest cases hadn't ended. No rate was checked for a precursor of Mo, Ru or Hf, on a native oxide, or for any precursor on a layer.", "In r²SCAN+rVV10, 39 bound states moved by 0.02 eV on average (1% of the binding), and by 0.2 eV at most. The tops of 34 fastest reactions moved by 0.11 eV (11% of the barrier): four were lower by 0.1 to 0.5 eV, and three were higher, the worst by 0.8 and 1.2 eV. Once a slower reaction's top fell by 0.5 eV, which made it the fastest. Both searches share their potentials and their rules for sites, so they can miss the same path.", "Outside the rates, energies are electronic ones, extrapolated to no smearing, with no zero-point, thermal or entropy terms and no spin–orbit coupling. They hold for this slab and coverage, and the slab's size wasn't varied for this case.", "The face is one ideal slab, without steps, defects or impurities other than any that its description names, and it carries one such molecule in each cell.", "These are calculated steps on ideal slabs, and no forecast of whether or where a film grows, even where the methods agree. A rule that we built on such steps called 22 of 50 published cases of selective deposition rightly (44%), where always saying “no selectivity” gets 25.", "The InGaZnO₄ slab isn't in its lowest form. The values here count from the slab as it was prepared, unless they say otherwise."], "doubts": ["This is one patch of 1.2 nm² of one glass, whose sites differ from each other and from other patches'.", "Some of these results are doubtful; see the notes after them."], "binding": {"value": {"quantity": "adsorption energy, which is negative where it binds. With its sign turned it's the barrier to desorption, if none lies in the way of adsorption", "eV": {"r²SCAN+rVV10": -2.77, "HSE06-D3(BJ)": -2.65, "optB88-vdW": -2.88, "rev-vdW-DF2": -2.28, "ωB97M-V": -2.87}, "agreement": "The slab's 5 methods with dispersion agree on the sign, and span 0.60 eV, or 22% of r²SCAN+rVV10's value."}, "relaxed_poses_above_the_lowest_in_r²SCAN+rVV10_eV": "0.00, 0.00, 0.10, 0.47 (it reacted), 0.52, 0.68, 0.75. These are the relaxations' own energies, before any search for a lower magnetic state.", "held_by": "1 bond between its Hf and the face's O, 1 bond between its O and the face's Ga and 1 hydrogen bond between its O and the face's H", "shortest_distances_Å": {"its Hf to the face's O": 2.0, "its O to the face's Ga": 1.87, "its O to the face's H": 1.74}, "its_most_stretched_bond": "Hf–O, by 20%", "states": {"the surface alone": {"bonded_neighbours_Å": {"O137": "Zn145 1.88, Ga161 1.90, Ga168 1.93", "Ga161": "O131 1.78, O157 1.85, O133 1.86, O137 1.90"}, "bader_charges_e": {"O137": -1.28, "Ga161": 1.92}, "gap_eV": {"r²SCAN+rVV10": 1.91, "HSE06-D3(BJ)": 3.04}, "band_edges_from_the_vacuum_eV": {"r²SCAN+rVV10": {"highest_filled": -5.87, "lowest_empty": -3.97}, "HSE06-D3(BJ)": {"highest_filled": -6.69, "lowest_empty": -3.65}}, "dipole_e_Å": -0.64}, "the free molecule": {"bonded_neighbours_Å": {"Hf211": "O216 1.92, O258 1.92, O230 1.92, O244 1.92", "O258": "C255 1.41, Hf211 1.92"}, "bader_charges_e": {"Hf211": 2.64, "O258": -1.27}, "homo_lumo_gap_eV": {"r²SCAN+rVV10": 5.77, "HSE06-D3(BJ)": 6.29}}, "the bound molecule": {"bonded_neighbours_Å": {"O137": "Zn145 1.90, Ga168 1.96, Hf211 2.00", "Ga161": "O131 1.83, O133 1.85, O258 1.87, O157 1.89", "Hf211": "O230 1.94, O216 1.95, O137 2.00, O244 2.00, O258 2.31", "O258": "C255 1.47, Ga161 1.87, Hf211 2.31"}, "bader_charges_e": {"O137": -1.31, "Ga161": 1.96, "Hf211": 2.67, "O258": -1.23, "sum over the atoms from the gas": 0.03}, "gap_eV": {"r²SCAN+rVV10": 1.87, "HSE06-D3(BJ)": 3.01}, "dipole_e_Å": -0.42}}, "vibrations": {"method": "r²SCAN+rVV10, harmonic, with imaginary wavenumbers written as negative", "moving_atoms": "C16H37HfO5", "zero_point_energy_less_the_reactants_eV": 0.1, "wavenumbers_per_cm": [3146, 3138, 3128, 3117, 3116, 3114, 3107, 3103, 3103, 3100, 3100, 3098, 3098, 3097, 3096, 3095, 3094, 3093, 3093, 3091, 3089, 3088, 3086, 3086, 3085, 3040, 3025, 3021, 3019, 3017, 3015, 3015, 3013, 3012, 3011, 3008, 3005, 1521, 1511, 1509, 1502, 1500, 1498, 1494, 1493, 1491, 1489, 1488, 1487, 1485, 1479, 1477, 1476, 1472, 1469, 1468, 1468, 1463, 1461, 1459, 1459, 1406, 1406, 1404, 1401, 1379, 1379, 1377, 1375, 1375, 1374, 1370, 1370, 1266, 1258, 1254, 1252, 1250, 1248, 1246, 1241, 1222, 1198, 1195, 1188, 1148, 1052, 1049, 1046, 1043, 1042, 1042, 1040, 1038, 1034, 1001, 960, 955, 951, 949, 946, 921, 916, 916, 910, 908, 907, 906, 902, 878, 789, 786, 779, 763, 715, 652, 613, 546, 537, 525, 520, 488, 482, 477, 473, 472, 470, 462, 458, 391, 376, 374, 371, 370, 356, 354, 345, 326, 311, 300, 298, 291, 290, 287, 283, 275, 265, 262, 254, 250, 244, 237, 223, 206, 189, 183, 175, 171, 162, 132, 127, 118, 111, 109, 94, 89, 79, 73, 68, 65, 56, 53, 49, 36, 28, 27, 13]}, "positions_Å": "O131 8.28 14.76 16.01; O133 11.30 15.01 15.87; O137 12.17 12.54 17.06; Zn145 12.99 14.06 16.29; O157 9.92 12.32 15.61; Ga161 9.87 14.00 16.48; Ga168 11.51 11.23 15.75; Hf211 11.84 12.48 19.03; C212 12.76 13.91 22.33; C213 13.05 14.70 21.06; C214 14.55 14.67 20.78; C215 12.56 16.14 21.20; O216 12.36 14.11 19.97; H217 13.27 14.34 23.19; H218 11.69 13.90 22.54; H219 13.10 12.87 22.21; H220 14.87 13.64 20.63; H221 15.12 15.11 21.60; H222 14.79 15.23 19.87; H223 12.74 16.69 20.27; H224 13.09 16.66 22.01; H225 11.49 16.17 21.41; C226 14.78 9.85 20.63; C227 14.56 10.63 19.33; C228 14.33 9.67 18.17; C229 15.78 11.52 19.05; O230 13.42 11.45 19.48; H231 13.94 9.19 20.82; H232 15.69 9.24 20.56; H233 14.88 10.54 21.47; H234 15.18 8.99 18.04; H235 13.43 9.08 18.37; H236 14.18 10.22 17.24; H237 15.52 12.28 18.30; H238 16.10 12.05 19.95; H239 16.62 10.92 18.69; C240 10.81 8.72 20.11; C241 10.23 10.06 20.53; C242 8.71 9.96 20.63; C243 10.84 10.49 21.87; O244 10.54 11.05 19.54; H245 10.66 7.97 20.90; H246 10.33 8.34 19.21; H247 11.88 8.81 19.93; H248 8.29 9.71 19.65; H249 8.27 10.90 20.97; H250 8.42 9.17 21.33; H251 10.61 9.77 22.65; H252 11.92 10.57 21.77; H253 10.44 11.46 22.17; C254 8.75 15.66 18.96; C255 8.89 14.15 19.16; C256 7.63 13.39 18.77; C257 9.23 13.87 20.61; O258 9.99 13.67 18.32; H259 7.99 16.05 19.64; H260 9.70 16.15 19.19; H261 8.47 15.91 17.94; H262 6.79 13.68 19.40; H263 7.80 12.32 18.89; H264 7.35 13.59 17.73; H265 8.40 14.20 21.25; H266 10.12 14.41 20.91; H267 9.38 12.81 20.78"}, "reactions": [{"sort": "exchange of its OtBu with the face's O–H", "equation": "O–H* + Hf(OtBu)₄ → O–Hf(OtBu)₃* + tBuOH", "reacting_bonds": {"where_the_path's_search_began": "at an O atom bonded to two Ga and one Zn, with the proton of a neighbour, an OH bonded to one Ga and one In", "bonds_to_form": ["H192–O258", "Hf211–O137"], "bonds_to_break": ["O164–H192"], "bonds_free_to_break_or_stay": ["Hf211–O258"]}, "outcome": "One saddle was found on the path.", "values": [{"quantity": "barrier, from the bound molecule to the highest saddle", "eV": {"r²SCAN+rVV10": 0.29, "HSE06-D3(BJ)": 0.3, "optB88-vdW": 0.18, "rev-vdW-DF2": 0.19, "ωB97M-V": 0.33}, "agreement": "The slab's 5 methods with dispersion span 0.15 eV, or 52% of r²SCAN+rVV10's value."}, {"quantity": "energy of the highest saddle, from the reactants apart", "eV": {"r²SCAN+rVV10": -2.48, "HSE06-D3(BJ)": -2.35, "optB88-vdW": -2.7, "rev-vdW-DF2": -2.08, "ωB97M-V": -2.54}, "agreement": "The slab's 5 methods with dispersion agree on the sign, and span 0.62 eV, or 25% of r²SCAN+rVV10's value."}, {"quantity": "reaction energy with all the products on the surface, from the reactants apart", "eV": {"r²SCAN+rVV10": -2.56, "HSE06-D3(BJ)": -2.42, "optB88-vdW": -2.77, "rev-vdW-DF2": -2.12, "ωB97M-V": -2.71}, "agreement": "The slab's 5 methods with dispersion agree on the sign, and span 0.65 eV, or 25% of r²SCAN+rVV10's value."}, {"quantity": "reaction energy with the by-product in the gas, from the reactants apart", "eV": {"r²SCAN+rVV10": -2.0, "HSE06-D3(BJ)": -1.91, "optB88-vdW": -2.01, "rev-vdW-DF2": -1.61, "ωB97M-V": -2.11}, "agreement": "The slab's 5 methods with dispersion agree on the sign, and span 0.50 eV, or 25% of r²SCAN+rVV10's value."}, {"quantity": "desorption energy of the by-product, which includes the surface's relaxation afterwards, with no barrier searched for", "eV": {"r²SCAN+rVV10": 0.56, "HSE06-D3(BJ)": 0.51, "optB88-vdW": 0.75, "rev-vdW-DF2": 0.51, "ωB97M-V": 0.6}, "agreement": "The slab's 5 methods with dispersion agree on the sign, and span 0.24 eV, or 43% of r²SCAN+rVV10's value."}], "states": [{"state": "the path's start", "is": "a minimum", "energy_eV": -2.69, "lengths_Å": {"H192–O258": 1.69, "Hf211–O137": 2.05, "O164–H192": 1.0, "Hf211–O258": 2.02}, "bonded_neighbours_Å": {"O137": "Zn145 1.90, Ga168 1.95, Hf211 2.05", "O164": "H192 1.00, Ga168 1.94, In126 2.09", "H192": "O164 1.00", "Hf211": "O230 1.91, O244 1.95, O258 2.02, O137 2.05, O216 2.25", "O258": "C255 1.42, Hf211 2.02"}, "bader_charges_e": {"O137": -1.33, "O164": -1.31, "H192": 0.63, "Hf211": 2.69, "O258": -1.25, "sum over the atoms from the gas": 0.05}, "gap_eV": {"r²SCAN+rVV10": 1.95, "HSE06-D3(BJ)": 3.09}, "dipole_e_Å": -0.51, "other_bonds_since_the_reactants": "Ga161–O216 formed, and O137–Ga161 parted"}, {"state": "the saddle", "is": "a saddle", "energy_eV": -2.48, "lengths_Å": {"H192–O258": 1.15, "Hf211–O137": 2.05, "O164–H192": 1.28, "Hf211–O258": 2.16}, "angles_deg": {"O164–H192–O258": 155, "Hf211–O258–H192": 87, "O258–Hf211–O137": 87}, "imaginary_wavenumber_per_cm": 449, "bonded_neighbours_Å": {"O137": "Zn145 1.90, Ga168 1.96, Hf211 2.05", "O164": "Ga168 1.91, In126 2.07, Hf211 2.72", "H192": "O258 1.15", "Hf211": "O230 1.91, O244 1.93, O137 2.05, O258 2.16, O216 2.20, O164 2.72", "O258": "H192 1.15, C255 1.44, Hf211 2.16"}, "bader_charges_e": {"O137": -1.33, "O164": -1.3, "H192": 0.63, "Hf211": 2.7, "O258": -1.23}, "gap_eV": {"r²SCAN+rVV10": 1.93, "HSE06-D3(BJ)": 3.05}, "dipole_e_Å": -0.49, "other_bonds_since_the_reactants": "Ga161–O216 formed, and O137–Ga161 and Zn150–O199 parted"}, {"state": "the path's end", "is": "a minimum", "energy_eV": -2.56, "lengths_Å": {"H192–O258": 0.99, "Hf211–O137": 2.06, "O164–H192": 1.73, "Hf211–O258": 2.27}, "bonded_neighbours_Å": {"O137": "Zn145 1.88, Ga168 1.95, Hf211 2.06", "O164": "Ga168 1.91, In126 2.08, Hf211 2.34", "H192": "O258 0.99", "Hf211": "O230 1.92, O244 1.94, O137 2.06, O216 2.19, O258 2.27, O164 2.34", "O258": "H192 0.99, C255 1.47, Hf211 2.27"}, "bader_charges_e": {"O137": -1.33, "O164": -1.32, "H192": 0.62, "Hf211": 2.71, "O258": -1.2}, "gap_eV": {"r²SCAN+rVV10": 1.91, "HSE06-D3(BJ)": 3.03}, "dipole_e_Å": -0.51, "other_bonds_since_the_reactants": "Ga161–O216 and O164–Hf211 formed, and O137–Ga161 and Zn150–O199 parted"}, {"state": "the surface after the step", "is": "a minimum", "lengths_Å": {"Hf211–O137": 2.08}, "bonded_neighbours_Å": {"O137": "Zn145 1.87, Ga168 1.92, Hf211 2.08", "O164": "Ga168 1.97, Hf211 2.04, In126 2.08", "Hf211": "O230 1.92, O244 1.95, O164 2.04, O137 2.08, O216 2.15"}, "bader_charges_e": {"O137": -1.33, "O164": -1.32, "Hf211": 2.68}, "gap_eV": {"r²SCAN+rVV10": 1.97, "HSE06-D3(BJ)": 3.1}, "band_edges_from_the_vacuum_eV": {"r²SCAN+rVV10": {"highest_filled": -5.69, "lowest_empty": -3.72}, "HSE06-D3(BJ)": {"highest_filled": -6.52, "lowest_empty": -3.42}}, "dipole_e_Å": -0.34, "other_bonds_since_the_reactants": "Ga161–O216 and O164–Hf211 formed, and O137–Ga161 parted"}, {"state": "the leaving gas", "is": "a molecule of C₄H₁₀O", "lengths_Å": {"H192–O258": 0.96}, "bonded_neighbours_Å": {"H192": "O258 0.96", "O258": "H192 0.96, C255 1.44"}, "bader_charges_e": {"H192": 0.55, "O258": -1.11}, "homo_lumo_gap_eV": {"r²SCAN+rVV10": 6.24, "HSE06-D3(BJ)": 6.83}}], "vibrations_at_its_top": {"method": "r²SCAN+rVV10, harmonic, with imaginary wavenumbers written as negative", "moving_atoms": "C16H38HfO7", "zero_point_energy_less_the_reactants_eV": 0.03, "wavenumbers_per_cm": [3697, 3170, 3153, 3124, 3121, 3120, 3117, 3111, 3107, 3107, 3105, 3103, 3102, 3101, 3100, 3099, 3098, 3097, 3096, 3094, 3093, 3092, 3091, 3091, 3072, 3043, 3026, 3025, 3024, 3021, 3021, 3019, 3018, 3017, 3015, 3013, 2992, 1734, 1520, 1515, 1512, 1504, 1503, 1497, 1495, 1493, 1491, 1489, 1488, 1484, 1483, 1481, 1477, 1475, 1474, 1473, 1470, 1469, 1464, 1461, 1460, 1456, 1410, 1407, 1402, 1400, 1385, 1379, 1377, 1377, 1375, 1373, 1372, 1368, 1270, 1269, 1260, 1259, 1253, 1250, 1249, 1245, 1220, 1205, 1200, 1195, 1183, 1052, 1051, 1049, 1046, 1045, 1043, 1041, 1037, 1036, 1013, 968, 963, 957, 957, 952, 945, 923, 919, 918, 918, 915, 911, 909, 905, 857, 810, 795, 789, 758, 682, 639, 608, 551, 544, 533, 531, 526, 509, 492, 484, 481, 478, 477, 471, 468, 465, 457, 402, 388, 380, 378, 368, 363, 354, 349, 347, 340, 318, 309, 303, 293, 284, 281, 277, 276, 266, 264, 255, 254, 253, 244, 230, 219, 205, 201, 192, 185, 173, 168, 159, 151, 140, 127, 124, 116, 96, 93, 85, 79, 72, 66, 64, 57, 53, 45, 32, 31, 27, -442]}, "positions_Å": {"the saddle": "In126 10.56 8.41 16.12; O137 12.09 12.58 17.05; Zn145 13.05 14.11 16.47; Ga161 9.95 13.96 16.48; O164 11.30 10.04 17.18; Ga168 11.55 11.24 15.73; H192 12.27 10.07 18.01; Hf211 11.45 12.11 18.94; C212 7.44 13.29 18.58; C213 8.69 14.00 19.09; C214 8.90 13.69 20.57; C215 8.61 15.51 18.90; O216 9.85 13.49 18.33; H217 6.57 13.59 19.17; H218 7.25 13.53 17.54; H219 7.56 12.21 18.69; H220 8.94 12.62 20.74; H221 8.07 14.11 21.14; H222 9.82 14.14 20.93; H223 9.55 15.98 19.21; H224 7.81 15.92 19.53; H225 8.41 15.79 17.87; C226 12.30 15.63 20.60; C227 12.83 14.27 21.04; C228 12.33 13.89 22.43; C229 14.35 14.31 21.03; O230 12.37 13.29 20.11; H231 11.21 15.65 20.62; H232 12.67 16.42 21.25; H233 12.63 15.84 19.58; H234 12.66 14.62 23.17; H235 11.24 13.85 22.46; H236 12.72 12.91 22.71; H237 14.77 13.35 21.35; H238 14.72 14.55 20.03; H239 14.71 15.08 21.72; C240 8.38 9.54 19.59; C241 9.65 9.76 20.41; C242 9.31 9.94 21.88; C243 10.61 8.59 20.24; O244 10.28 10.95 19.95; H245 7.90 8.59 19.85; H246 7.66 10.33 19.77; H247 8.62 9.52 18.52; H248 8.62 10.78 22.02; H249 10.22 10.15 22.45; H250 8.84 9.05 22.29; H251 10.15 7.67 20.61; H252 10.86 8.46 19.18; H253 11.53 8.77 20.79; C254 14.71 9.38 17.77; C255 14.32 10.34 18.88; C256 14.97 11.69 18.69; C257 14.70 9.76 20.24; O258 12.88 10.50 18.88; H259 15.79 9.39 17.62; H260 14.43 8.35 18.02; H261 14.26 9.68 16.82; H262 16.06 11.60 18.71; H263 14.66 12.37 19.47; H264 14.69 12.12 17.72; H265 15.78 9.61 20.31; H266 14.20 8.80 20.40; H267 14.39 10.44 21.04", "the surface after the step": "In126 10.53 8.46 16.12; O137 12.17 12.50 16.96; Zn145 13.01 14.09 16.44; Ga161 9.89 14.02 16.47; O164 11.21 10.12 17.17; Ga168 11.57 11.27 15.61; Hf211 11.11 11.63 18.53; C212 7.90 13.83 19.37; C213 9.36 14.25 19.36; C214 10.06 13.91 20.67; C215 9.52 15.73 19.05; O216 10.04 13.48 18.30; H217 7.36 14.35 20.15; H218 7.43 14.06 18.41; H219 7.83 12.75 19.55; H220 9.97 12.85 20.90; H221 9.60 14.47 21.48; H222 11.11 14.19 20.62; H223 10.58 15.99 18.96; H224 9.09 16.32 19.85; H225 9.02 16.00 18.12; C226 14.20 13.20 20.46; C227 13.92 11.74 20.13; C228 14.19 10.84 21.33; C229 14.75 11.29 18.93; O230 12.54 11.62 19.81; H231 13.59 13.51 21.31; H232 15.25 13.35 20.72; H233 13.96 13.84 19.61; H234 15.24 10.90 21.64; H235 13.56 11.15 22.17; H236 13.96 9.80 21.09; H237 14.52 10.26 18.67; H238 14.51 11.92 18.07; H239 15.82 11.37 19.14; C240 7.73 9.44 19.43; C241 8.96 9.80 20.26; C242 8.56 10.36 21.62; C243 9.87 8.58 20.43; O244 9.69 10.79 19.56; H245 7.13 8.68 19.94; H246 7.10 10.33 19.28; H247 8.04 9.07 18.46; H248 7.94 11.24 21.50; H249 9.45 10.64 22.19; H250 8.01 9.62 22.20; H251 9.35 7.77 20.94; H252 10.19 8.23 19.45; H253 10.75 8.85 21.00"}}, {"sort": "scission of its Hf–OtBu bond", "equation": "Hf(OtBu)₄ → Hf(OtBu)₃* + OtBu*, with one of the face's OH pulled off it and onto the Hf in the product's settled form", "reacting_bonds": {"where_the_path's_search_began": "with the molecule's Hf brought to an OH bonded to one Ga, and its O to a Ga atom bonded to four O, across the bond between those", "bonds_to_form": ["Hf211–O131", "O216–Ga161"], "bonds_to_break": ["Hf211–O216"], "bonds_free_to_break_or_stay": ["O131–Ga161"]}, "outcome": "Two saddles were found on the path. Another proposed path has a saddle 0.18 eV lower in r²SCAN+rVV10, but was passed over, as its product was poorer or its other stages higher or not found. The product has a lower form, which a learned potential found and DFT relaxed, and the way to it wasn't calculated. The reaction energy is that form's.", "doubts": ["Some of these results are doubtful; see the notes after them."], "values": [{"quantity": "barrier, from the bound molecule to the highest saddle", "eV": {"r²SCAN+rVV10": 1.58, "HSE06-D3(BJ)": 1.56, "optB88-vdW": 1.56, "rev-vdW-DF2": 1.43, "ωB97M-V": 1.66}, "agreement": "The slab's 5 methods with dispersion span 0.23 eV, or 15% of r²SCAN+rVV10's value."}, {"quantity": "energy of the highest saddle, from the reactants apart", "eV": {"r²SCAN+rVV10": -1.19, "HSE06-D3(BJ)": -1.09, "optB88-vdW": -1.32, "rev-vdW-DF2": -0.85, "ωB97M-V": -1.2}, "agreement": "The slab's 5 methods with dispersion agree on the sign, and span 0.47 eV, or 39% of r²SCAN+rVV10's value."}, {"quantity": "reaction energy with all the products on the surface, from the reactants apart", "eV": {"r²SCAN+rVV10": -1.82, "HSE06-D3(BJ)": -1.82, "optB88-vdW": -1.96, "rev-vdW-DF2": -1.41, "ωB97M-V": -1.92}, "agreement": "The slab's 5 methods with dispersion agree on the sign, and span 0.55 eV, or 30% of r²SCAN+rVV10's value."}], "notes": ["Where two minima follow each other on the path, the saddle between them wasn't located. They can differ in conformation or in bonding."], "states": [{"state": "saddle 1", "is": "a saddle", "energy_eV": -1.19, "lengths_Å": {"Hf211–O131": 2.12, "O216–Ga161": 2.19, "Hf211–O216": 2.17, "O131–Ga161": 1.86}, "angles_deg": {"O216–Hf211–O131": 68, "Ga161–O131–Hf211": 116, "Hf211–O216–Ga161": 101, "O131–Ga161–O216": 72}, "imaginary_wavenumber_per_cm": 45, "bonded_neighbours_Å": {"O131": "H203 0.99, Ga161 1.86, Hf211 2.12", "Ga161": "O131 1.86, O137 1.88, O157 1.89, O133 2.01, O216 2.19", "Hf211": "O230 1.93, O244 1.95, O258 1.95, O131 2.12, O216 2.17", "O216": "C213 1.44, Hf211 2.17, Ga161 2.19"}, "bader_charges_e": {"O131": -1.32, "Ga161": 1.97, "Hf211": 2.69, "O216": -1.24, "sum over the atoms from the gas": 0.01}, "gap_eV": {"r²SCAN+rVV10": 1.92, "HSE06-D3(BJ)": 3.01}, "dipole_e_Å": -0.6}, {"state": "the settled product", "bonded_neighbours_Å": {"O131": "H203 0.96, Hf211 2.04", "Ga161": "O216 1.80, O133 1.84, O157 1.88, O137 1.89", "Hf211": "O244 1.94, O230 1.96, O258 1.96, O131 2.04, O193 2.25", "O216": "C213 1.43, Ga161 1.80"}, "bader_charges_e": {"O131": -1.27, "Ga161": 1.93, "Hf211": 2.68, "O216": -1.19}, "gap_eV": {"r²SCAN+rVV10": 1.9, "HSE06-D3(BJ)": 3.03}, "dipole_e_Å": -0.34}], "notes_on_the_results": {"doubts": ["Another proposed path, which might be lower, came to nothing in DFT. The path has a hump, at which no saddle was found."]}}], "rates": {"about": "Rates are by transition-state theory, from each named method's energies on r²SCAN+rVV10's structures, with a value for each temperature. The spread is the range of the methods' logarithms. rev-vdW-DF2 and optB88-vdW are close kin, so their agreement shows little. Gases are ideal, with their translation, rigid rotation, symmetry number and spin. Calculated vibrations are r²SCAN+rVV10's harmonic ones, of the whole molecule and of the surface's light atoms that it engages. A small imaginary one counts as real, and any under 50 cm⁻¹ is raised to that. Estimated vibrations come from a rule of ours, which turns a gas's rigid motions into soft vibrations and is fitted to calculated ones, so their prefactors are only typical ones. On 919 calculated states, most of them outside that fit, it misses the free energy's thermal part by 12% on average (about 13-fold in a rate at 280 °C), and by far more with bulky ligands, so it's shifted to match a like calculated state where there is one. Every site is taken to cover 0.2 nm², to match the calculated one, to ignore its neighbours and to trap each molecule that strikes it while it's empty. Desorption follows from that by detailed balance. “At once” marks a constant over kT/h, about 10¹³ s⁻¹, where this theory fails and no spread is given. A reaction's rate is how fast an unreacted site is converted for good, if that were its only reaction. A product can fall back until its by-product leaves, or until a further step uses it up, which is assumed to take a second. Only the time that a site spends unreacted is counted, so a rate can exceed that step's. The rate includes the wait for a molecule, so it can't exceed the collisions, and methods that all reach that limit may still differ on the barrier. Tunnelling, other conformers and a weakly bound molecule's free gliding are left out, so the spread isn't the whole error. These are single steps on an ideal face, and not rates of growth.", "celsius": [150, 250, 350, 450], "gas_pressure_Pa": 10, "log10_collisions_with_a_site_per_second": [4.1, 4.0, 4.0, 4.0], "the_whole_molecule": {"vibrations": "calculated", "entropy_of_adsorption_J_per_mol_K_at_250_C_and_1_bar": -284, "desorption": {"log10_prefactor_per_second_at_250_C": 22.6, "arrhenius_activation_energy_eV_at_250_C": {"r²SCAN+rVV10": 2.67, "rev-vdW-DF2": 2.18, "optB88-vdW": 2.78, "HSE06-D3(BJ)": 2.55, "ωB97M-V": 2.77}, "log10_rate_constant_per_second": {"r²SCAN+rVV10": [-9.2, -3.1, 1.0, 3.9], "rev-vdW-DF2": [-3.4, 1.6, 5.0, 7.4], "optB88-vdW": [-10.5, -4.1, 0.1, 3.2], "HSE06-D3(BJ)": [-7.8, -2.0, 2.0, 4.8], "ωB97M-V": [-10.4, -4.1, 0.2, 3.3], "spread": [7.1, 5.7, 4.9, 4.2]}}, "log10_share_of_sites_taken_if_it_did_not_react": {"r²SCAN+rVV10": [0.0, 0.0, 0.0, -0.3], "rev-vdW-DF2": [0.0, 0.0, -1.0, -3.4], "optB88-vdW": [0.0, 0.0, 0.0, -0.1], "HSE06-D3(BJ)": [0.0, 0.0, 0.0, -0.9], "ωB97M-V": [0.0, 0.0, 0.0, -0.1], "spread": [0.0, 0.0, 1.0, 3.3]}}, "reactions": [{"equation": "O–H* + Hf(OtBu)₄ → O–Hf(OtBu)₃* + tBuOH", "vibrations": "calculated", "over_its_transition_state_from_the_bound_molecule": {"log10_prefactor_per_second_at_250_C": 11.7, "arrhenius_activation_energy_eV_at_250_C": {"r²SCAN+rVV10": 0.22, "rev-vdW-DF2": 0.12, "optB88-vdW": 0.1, "HSE06-D3(BJ)": 0.23, "ωB97M-V": 0.25}, "log10_rate_constant_per_second": {"r²SCAN+rVV10": [9.1, 9.6, 10.0, 10.2], "rev-vdW-DF2": [10.3, 10.6, 10.8, 10.9], "optB88-vdW": [10.5, 10.8, 10.9, 11.0], "HSE06-D3(BJ)": [9.0, 9.6, 9.9, 10.2], "ωB97M-V": [8.7, 9.3, 9.7, 10.0], "spread": [1.8, 1.5, 1.2, 1.0]}}, "log10_reverse_rate_constant_per_second": {"r²SCAN+rVV10": [12.9, 12.8, 12.8, 12.8], "rev-vdW-DF2": ["at once", "at once", "at once", 13.1], "optB88-vdW": ["at once", 12.9, 12.9, 12.8], "HSE06-D3(BJ)": ["at once", 12.9, 12.9, 12.8], "ωB97M-V": [11.8, 11.9, 12.1, 12.1], "spread": [null, null, null, 1.0]}, "desorption_of_its_by_product": {"log10_rate_constant_per_second": {"r²SCAN+rVV10": ["at once", "at once", "at once", "at once"], "rev-vdW-DF2": ["at once", "at once", "at once", "at once"], "optB88-vdW": [11.5, 13.0, "at once", "at once"], "HSE06-D3(BJ)": ["at once", "at once", "at once", "at once"], "ωB97M-V": ["at once", "at once", "at once", "at once"]}}, "log10_chance_that_a_colliding_molecule_reacts_before_it_leaves": {"r²SCAN+rVV10": [0.0, 0.0, 0.0, 0.0], "rev-vdW-DF2": [0.0, 0.0, 0.0, 0.0], "optB88-vdW": [0.0, 0.0, 0.0, 0.0], "HSE06-D3(BJ)": [0.0, 0.0, 0.0, 0.0], "ωB97M-V": [0.0, 0.0, 0.0, 0.0], "spread": [0.0, 0.0, 0.0, 0.0]}, "log10_rate_per_site_per_second_if_it_were_the_only_reaction": {"r²SCAN+rVV10": [4.1, 4.0, 4.0, 4.0], "rev-vdW-DF2": [4.1, 4.0, 4.0, 4.0], "optB88-vdW": [4.1, 4.0, 4.0, 4.0], "HSE06-D3(BJ)": [4.1, 4.0, 4.0, 4.0], "ωB97M-V": [4.1, 4.0, 4.0, 4.0], "spread": [0.0, 0.0, 0.0, 0.0]}}, {"equation": "Hf(OtBu)₄ → Hf(OtBu)₃* + OtBu*, with one of the face's OH pulled off it and onto the Hf in the product's settled form", "note": "By r²SCAN+rVV10 at 150 °C its product mostly falls back, so its rate rests on the assumed further step, and would be higher if that is quicker.", "vibrations": "calculated and estimated", "over_its_transition_state_from_the_bound_molecule": {"log10_prefactor_per_second_at_250_C": 11.7, "log10_rate_constant_per_second": {"r²SCAN+rVV10": [-6.9, -3.3, -0.9, 0.9], "rev-vdW-DF2": [-5.1, -1.9, 0.3, 1.9], "optB88-vdW": [-6.6, -3.1, -0.7, 1.0], "HSE06-D3(BJ)": [-6.6, -3.1, -0.7, 1.0], "ωB97M-V": [-7.8, -4.1, -1.5, 0.3], "spread": [2.7, 2.2, 1.8, 1.6]}}, "log10_rate_per_site_per_second_if_it_were_the_only_reaction": {"r²SCAN+rVV10": [-11.9, -9.9, -8.5, -7.8], "rev-vdW-DF2": [-11.0, -9.1, -8.9, -10.4], "optB88-vdW": [-11.5, -9.6, -8.2, -7.4], "HSE06-D3(BJ)": [-10.5, -8.7, -7.6, -7.6], "ωB97M-V": [-11.9, -9.9, -8.5, -7.6], "spread": [1.4, 1.2, 1.3, 3.0]}}]}, "notes_on_the_results": {"doubts": ["The face has rearranged under the bound molecule, in that 1 of its Ga–O bonds parted. The binding includes that, and no barrier to it was searched for.", "The bound molecule has a bond far longer than in the gas (Hf–O, by 20%), so it's only loosely called whole."]}, "run_times": ["placing of the adsorbate's starts, by geometry alone: 18 s on 4 vCPUs (Intel Xeon).", "relaxations with a learned potential, and not DFT, 2 runs (267 atoms): 1 to 104 s each on one shared H100.", "anneals by molecular dynamics, and relaxations with a learned potential, and not DFT, 3 runs (252 to 267 atoms): 48 to 116 s each on one shared H100.", "search for poses with the learned potential PET-MAD-S 1.6.0 and D3 (267 atoms): 4,757 s on 16 vCPUs (Intel Xeon).", "r²SCAN+rVV10 relaxation, with the learned potential PET-MAD choosing the steps, 14 runs (210 to 267 atoms): 79 to 990 s each on 16 vCPUs (AMD EPYC, Intel Xeon).", "r²SCAN+rVV10 single point, with a search for lower electronic states, 16 runs (210 to 267 atoms): 170 to 1,226 s each on 16 vCPUs (AMD EPYC, Intel Xeon).", "r²SCAN+rVV10 relaxation of a molecule in the DFT code, with the learned potential PET-MAD choosing the steps (57 atoms): 172 s on 16 vCPUs (AMD EPYC).", "r²SCAN+rVV10 single point of a molecule in the DFT code, with a search for lower electronic states (57 atoms): 72 s on 16 vCPUs (AMD EPYC).", "search for the step's paths with the learned potential PET-MAD and D3(BJ), 2 runs (267 atoms): 9,462 to 16,890 s each on 16 vCPUs (AMD EPYC).", "first guesses at the step's saddles with the learned potential PET-MAD and D3(BJ), 2 runs (267 atoms): 1,275 to 2,036 s each on 16 vCPUs (AMD EPYC, Intel Xeon).", "searches for saddles and their ends with a learned potential, and not DFT, 6 runs (267 atoms): 53 to 812 s each on one shared H100.", "turning groups about their bonds, with no energies, 2 runs: 5 to 6 s each on 4 vCPUs (AMD EPYC, Intel Xeon).", "checks of the proposed structures with the learned potential PET-MAD and D3(BJ), 2 runs (267 atoms): 1,083 to 1,185 s each on 8 vCPUs (Intel Xeon).", "r²SCAN+rVV10 search for saddles and their ends in the DFT code, with the learned potential PET-MAD choosing the steps, 2 runs (267 atoms): 3,008 to 15,466 s each on 32 vCPUs (AMD EPYC, Intel Xeon).", "r²SCAN+rVV10 relaxation of a molecule in the DFT code, with the learned potential PET-MAD choosing the steps (15 atoms): 78 s on 8 vCPUs (Intel Xeon).", "r²SCAN+rVV10 single point of a molecule in the DFT code, with a search for lower electronic states (15 atoms): 181 s on 8 vCPUs (Intel Xeon).", "rev-vdW-DF2 single point of a molecule in the DFT code, with a search for lower electronic states (57 atoms): 38 s on 16 vCPUs (AMD EPYC).", "optB88-vdW single point of a molecule in the DFT code, with a search for lower electronic states (57 atoms): 37 s on 16 vCPUs (AMD EPYC).", "HSE06-D3(BJ) single point of a molecule in the DFT code, with a search for lower electronic states (57 atoms): 13 s on one H200.", "ωB97M-V single point of a molecule in the DFT code, with a search for lower electronic states (57 atoms): 29 s on one H200.", "rev-vdW-DF2 single point of a molecule in the DFT code, with a search for lower electronic states (15 atoms): 200 s on 8 vCPUs (Intel Xeon).", "optB88-vdW single point of a molecule in the DFT code, with a search for lower electronic states (15 atoms): 202 s on 8 vCPUs (Intel Xeon).", "HSE06-D3(BJ) single point of a molecule in the DFT code, with a search for lower electronic states (15 atoms): 291 s on 8 vCPUs (Intel Xeon).", "ωB97M-V single point of a molecule in the DFT code, with a search for lower electronic states (15 atoms): 585 s on 8 vCPUs (Intel Xeon).", "rev-vdW-DF2 single point, with a search for lower electronic states, 3 runs (210 to 267 atoms): 380 to 692 s each on 16 vCPUs (Intel Xeon).", "optB88-vdW single point, with a search for lower electronic states, 3 runs (210 to 267 atoms): 159 to 388 s each on 16 vCPUs (AMD EPYC, Intel Xeon).", "HSE06-D3(BJ) single point, with a search for lower electronic states, 3 runs (210 to 267 atoms): 769 to 863 s each on 32 vCPUs (AMD EPYC, Intel Xeon).", "ωB97M-V single point, with a search for lower electronic states, 3 runs (210 to 267 atoms): 1,886 to 5,619 s each on 32 vCPUs (AMD EPYC, Intel Xeon).", "rev-vdW-DF2 single points on 4 structures in the DFT code, with a search for lower electronic states, 2 runs (267 atoms): 866 to 1,974 s each on 16 vCPUs (AMD EPYC, Intel Xeon).", "optB88-vdW single points on 4 structures in the DFT code, with a search for lower electronic states, 2 runs (267 atoms): 739 to 4,363 s each on 16 vCPUs (AMD EPYC, Intel Xeon).", "HSE06-D3(BJ) single points on 4 structures in the DFT code, with a search for lower electronic states, 2 runs (267 atoms): 1,965 to 6,857 s each on 32 vCPUs (AMD EPYC, Intel Xeon).", "ωB97M-V single points on 4 structures in the DFT code, with a search for lower electronic states, 2 runs (267 atoms): 8,264 to 10,025 s each on 32 vCPUs (AMD EPYC).", "a run of the DFT code that needed more memory (267 atoms): 275 s on 16 vCPUs (AMD EPYC).", "r²SCAN+rVV10 single point, with a search for lower electronic states (267 atoms): 677 s on 32 vCPUs (Intel Xeon).", "r²SCAN+rVV10 force constants by finite differences in the DFT code, 24 runs (57 to 267 atoms): 1,045 to 10,635 s each on 16 vCPUs (AMD EPYC, Intel Xeon).", "r²SCAN+rVV10 force constants by finite differences in the DFT code (15 atoms): 794 s on 8 vCPUs (Intel Xeon)."]}